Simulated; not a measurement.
{"formula": "KNpF6", "space_group": "Fm-3m", "property": "effective masses", "method": {"name": "r²SCAN without spin–orbit coupling or phonons, as the bare bands' conductivity masses, averaged over each edge's carriers at 300 K", "program": "The DFT code and BoltzTraP2 26.3.1"}, "notes": ["The distance to the next band is the least at one k-point, among the states within 0.1 eV of the edge.", "The masses are averaged over magnetic domains.", "A density-of-states mass is that of one band with both spins which would hold as many carriers.", "The moments are held in their order, which a real crystal may have lost at 300 K. Another order, even of nearly the same energy, can halve or double a heavy mass.", "Values are capped at 50 mₑ. A heavier mass is only rough, and the interpolation's noise can make it far too light.", "In reality an actinide's 5f bands are much changed by spin–orbit coupling and by correlation, which are left out, so the figures for any edge that is made of them are only a rough guide.", "The remaining notes are on the crystal's structure and ground state.", "A partly filled 5f shell has several states in r²SCAN, and a calculation can end in one that is up to 0.1 eV per atom above the lowest, with another gap and another ranking of the magnetic orders.", "The ground state's moments on neptunium are the spins alone, without the orbital moments that spin–orbit coupling brings. The real moments on neptunium, and their order, may be quite different, or they may vanish.", "r²SCAN puts the filled 5f levels of neptunium too high and the empty ones too low, so the real gap may be much wider than r²SCAN's, as it was by 1.5 to 2 eV in our tests of three dioxides.", "With spin–orbit coupling a gap in r²SCAN is usually too narrow, so it needn't be nearer the real one than the gap without.", "r²SCAN can choose the wrong magnetic order, or give one to a crystal that really has none."], "caution": "Some of these results are doubtful; see the notes after them.", "structure": {"cell": {"a": 9.419}, "sites": [["K", "4a", 0, 0, 0], ["Np", "4b", 0.5, 0.5, 0.5], ["F", "24e", 0.2804, 0, 0]], "relaxed_in": "r²SCAN", "starting_structure": "a calculated one, made by putting other elements into a structure from the Materials Project or the Crystallography Open Database and relaxing it with the learned potential PET-OMat"}, "values": {"electron_mass_mₑ": "over 50", "electron_density_of_states_mass_mₑ": 41, "effective_density_of_conduction_states_at_300_K_per_cm3": 6.6e+21, "conduction_bottom_at": "L", "distance_to_the_next_conduction_band_of_its_spin_eV": 0.0, "distance_to_the_conduction_bottom_of_the_other_spin_eV": 0.48, "hole_mass_mₑ": "over 50", "hole_density_of_states_mass_mₑ": 23, "effective_density_of_valence_states_at_300_K_per_cm3": 2.8e+21, "valence_top_at": "L", "distance_to_the_next_valence_band_of_its_spin_eV": 0.52, "distance_to_the_valence_top_of_the_other_spin_eV": 2.86}, "ground_state": {"method": "r²SCAN", "program": "dft", "energy_above_hull_meV_per_atom": 5, "magnetic_order": "ferromagnetic", "kind_of_order_is_decided_in_this_method": false}, "notes_on_the_results": {"notes": ["Electrons, whose edge lies at L: 900 mₑ in all directions. Their density-of-states mass, that of one band with both spins which would hold as many carriers as all their valleys do, is 41.2 mₑ. Two bands of one spin meet at the edge, to within 5 meV. The other spin's edge lies about 0.48 eV higher.", "Holes, whose edge lies at L: 570 mₑ in all directions. Their density-of-states mass, that of one band with both spins which would hold as many carriers as all their valleys do, is 23.2 mₑ. At the edge's own wavevector, the next band of its spin lies 0.55 eV lower. Among the states within 0.1 eV of the edge, that vertical distance falls to about 0.52 eV. The other spin's edge lies about 2.86 eV lower.", "The gap of these bands, 1.33 eV, is well under HSE06's, 3.53, so their edges may be other states than the real ones, or have other shapes.", "The remaining notes are on the crystal's structure and ground state.", "The magnetic order is undecided, since the lowest states are too close to rank with confidence.", "A distortion to a lower symmetry strains the crystal by up to 2.6%, which is averaged out in the structure that is given."], "on_the_method": {"known_error": "We have no test on magnets or on bands as narrow as its electrons' and holes', whose masses depend strongly on the functional, and whose real carriers often hop as small polarons."}}, "run_times": {"this_property": ["r²SCAN single point with band energies, 3 runs (8 atoms, 6×6×6 k-mesh, spin-polarised): from 13 s (bands at 40 k-points) to 34 s (bands at 320 k-points) on 16 vCPUs (Intel Xeon), summing to 80 s.", "r²SCAN single point with band energies (8 atoms, 6×6×6 k-mesh, bands at 32 k-points, spin-polarised): 45 s on 4 vCPUs (Intel Xeon).", "BoltzTraP2, band interpolation and Boltzmann transport (8 atoms, 7 bands, 40 irreducible k-points): 6 s on 4 vCPUs (AMD EPYC).", "Together these used 25 vCPU-minutes."]}}